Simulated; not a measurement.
{"material": "amorphous SiO₂/largely crystalline HfO₂ with an oxide layer of 75% Lu and 25% Al", "family": "dipole layers between amorphous silica and largely crystalline hafnia", "design": {"dopant": "Al", "codopant": "Lu", "share": 75}, "added_cations_1e14_per_cm2": {"Al": 1.81, "Lu": 5.44}, "method": "Learned potentials made this structure. NEP89 quenched the two films, and PET-MAD relaxed them, and then, with every mass set to 25 u, melted the middle of the stack at 5000 K, held it at 3200 K for 4.5 ps, cooled it to 1400 K in 9 ps and then to 100 K, and relaxed it. r²SCAN at 500 eV (PAW, Γ point, dipole correction) then relaxed it for up to 12 steps, towards 0.12 eV/Å. Atoms tagged 0 stayed where the potentials put them, and those tagged 2 moved as one body. The undoped stacks' and crystalline oxides' values were calculated beforehand in the DFT code, with the same PAW files. A threshold shift is the vacuum step of a blank, which is the same stack with a layer of HfO₂, less this stack's.", "check_against_measurements": "This method missed its check: for six elements, differences between mean shifts were 0.32 V off, where 0.25 was allowed and predicting no change gives 0.44. That supports a large change's direction, and not its size. The other quantities are unchecked. Measured with Al alone, in other stacks: +40 mV for each 10¹⁴/cm² (Suarez-Segovia et al., IEEE Electron Device Letters), and +0.12 V for 0.56 nm of its oxide (Zheng et al., IEEE Transactions on Electron Devices, 2022). No measured shift was compared for Lu.", "limits": "There is no silicon channel, gate metal or fixed charge, and the layer was put at the interface by hand. The potentials have no explicit long-range electrostatics. PET-MAD's energies favour large dipoles more than r²SCAN's do, so it probably exaggerates differences between layers. The slab's free faces can set its gap. The melt's height is fixed by an assumed volume for each oxide, which the added thickness mostly repeats.", "note": "This is one small glass. Its step scatters from glass to glass by 0.6 to 1.2 V, depending on the layer, so only the mean of many is a prediction. A state's shares are as the DFT code divides it among the atoms, and another division would give other shares.", "zero_of_the_shifts": "The blank only adds HfO₂ to HfO₂, which should shift nothing, yet its vacuum step lies 0.26 ± 0.05 V from that of the stack with no layer, for an unknown cause. So the zero of these shifts is unsure by about that much, and those from the blank were mostly more negative than the measured ones. This layer's mean shift is negative from the blank and positive from the stack with no layer, so the calculation doesn't show which way it moves a threshold.", "threshold_shift_of_all_cells_V": {"mean": -0.116, "standard_error": 0.075, "cells": 128, "mean_from_the_stack_with_no_layer": 0.149}, "r2SCAN": {"vacuum_step_hafnia_less_silica_eV": -1.144, "slab_gap_eV": 4.111, "highest_filled_state_shares": {"O": 0.94, "Si": 0.0, "Hf": 0.04, "Lu": 0.01, "Al": 0.0}, "lowest_empty_state_shares": {"O": 0.4, "Si": 0.0, "Hf": 0.59, "Lu": 0.0, "Al": 0.0}, "threshold_shift_V": 0.396, "largest_force_left_eV_per_angstrom": 0.092, "dopants": {"Al": {"effective_coordination_number": 3.78, "oxygen_bond_angstrom": 1.749, "share_of_its_oxygens_on_Si": 0.75, "share_of_its_oxygens_on_Hf": 0.38}, "Lu": {"effective_coordination_number": 5.5, "oxygen_bond_angstrom": 2.23, "share_of_its_oxygens_on_Si": 0.7, "share_of_its_oxygens_on_Hf": 0.43}}, "Si_O_Si_bridges": 37, "oxygens_on_one_Si": 21, "O_O_bonds": 0}, "structure_from_the_learned_potentials": {"cell_angstrom": [10.5, 10.5, 28.0], "elements": "O Si Si O Si Si O O O O O O O O Si Si O Si O O Si O Si O O O O O O O O O Si Si Si Si O Si O O O O O O O O O Si Si Si O O Si O Si Si Si O O Si O Si O O O O O O O O Si O O O O Hf O Hf Hf O O Hf O O Hf O O O O O O O O O Hf O O O O Hf Hf O Hf Hf Hf O O Hf O Hf O O Hf Hf Hf O Hf O Hf Hf O Hf O O O O O O O O O O O O Hf O O Hf O O Hf Hf O O O O O O Lu Lu O Al O O O Lu O O Al Lu O O Lu Lu", "tags": "00111101010010011110101010000111100000111001111110000100010111100000100121211221211121122222111212121221122221222221121211111112212111122221121211111111111111111111", "positions_angstrom": [[3.792, 8.636, 7.43], [7.759, 6.128, 5.697], [9.792, 1.111, 9.215], [6.131, 7.149, 12.684], [0.186, 8.544, 8.763], [4.663, 9.83, 10.534], [2.529, 9.743, 5.5], [4.239, 4.911, 9.606], [0.84, 8.974, 7.304], [9.454, 7.538, 8.414], [9.82, 1.981, 7.832], [0.315, 0.647, 5.812], [0.993, 7.762, 9.923], [5.934, 2.507, 5.406], [5.158, 8.145, 8.171], [4.226, 9.176, 15.87], [7.715, 9.106, 10.945], [3.168, 1.147, 8.807], [4.811, 0.939, 19.009], [5.305, 6.587, 7.788], [10.444, 4.408, 15.442], [7.894, 6.068, 7.308], [5.077, 3.936, 10.657], [7.062, 10.428, 5.36], [5.994, 0.354, 10.007], [6.581, 5.103, 5.248], [7.075, 1.338, 7.558], [5.059, 8.904, 5.123], [7.426, 7.683, 5.288], [5.107, 8.42, 9.776], [3.838, 5.727, 13.163], [3.314, 10.34, 15.176], [7.501, 0.164, 10.887], [0.003, 4.905, 5.835], [1.467, 10.311, 6.585], [2.9, 5.617, 5.63], [6.392, 8.9, 7.428], [5.436, 4.038, 5.714], [4.213, 3.225, 11.776], [6.023, 5.061, 11.462], [8.276, 1.101, 9.811], [0.161, 3.307, 5.682], [8.515, 2.015, 5.509], [6.043, 2.953, 9.726], [4.577, 9.979, 12.085], [0.177, 1.9, 10.282], [2.65, 2.429, 9.609], [7.045, 0.968, 13.819], [6.064, 1.619, 8.811], [7.073, 1.446, 5.94], [10.377, 5.223, 7.434], [4.625, 1.343, 8.138], [3.629, 8.592, 5.794], [8.944, 5.511, 9.84], [6.535, 8.962, 5.789], [9.963, 1.967, 6.212], [4.356, 5.309, 8.053], [0.241, 3.407, 14.192], [9.2, 5.596, 5.114], [1.53, 2.596, 10.795], [3.337, 10.38, 9.802], [5.452, 5.651, 12.945], [10.184, 10.05, 9.21], [1.372, 5.433, 5.162], [4.016, 4.548, 5.042], [2.956, 5.472, 7.255], [5.168, 4.098, 7.329], [2.117, 0.875, 7.659], [10.264, 9.576, 17.397], [3.246, 7.139, 5.222], [9.157, 5.873, 8.287], [3.103, 8.197, 16.653], [4.531, 7.353, 22.958], [5.769, 2.337, 16.688], [1.034, 10.167, 22.913], [6.217, 2.313, 18.527], [2.412, 10.217, 17.948], [1.033, 3.548, 21.423], [4.534, 8.799, 21.436], [10.494, 1.676, 18.643], [6.285, 4.962, 20.941], [2.722, 8.076, 18.675], [4.648, 8.089, 14.731], [4.549, 8.705, 19.362], [4.532, 3.547, 21.425], [8.286, 1.607, 14.612], [1.249, 5.112, 16.07], [6.285, 10.212, 20.951], [1.032, 4.913, 22.898], [8.031, 10.167, 22.912], [8.035, 4.914, 22.898], [2.783, 4.961, 20.942], [9.095, 5.576, 18.185], [3.823, 6.204, 18.669], [9.783, 3.618, 18.541], [8.03, 2.109, 22.954], [6.586, 7.29, 18.002], [8.03, 7.354, 22.956], [7.425, 1.03, 12.211], [6.282, 6.209, 22.528], [5.695, 5.629, 18.917], [4.531, 2.107, 22.956], [1.033, 8.801, 21.438], [1.35, 9.86, 16.102], [7.746, 6.225, 16.53], [2.784, 2.433, 21.14], [9.783, 7.686, 21.146], [8.033, 8.8, 21.436], [9.782, 10.213, 20.956], [2.517, 4.784, 17.788], [6.282, 7.686, 21.145], [2.782, 10.214, 20.953], [9.782, 6.208, 22.528], [9.781, 0.966, 22.537], [2.782, 6.209, 22.528], [0.913, 8.702, 19.428], [9.992, 7.425, 18.412], [1.033, 2.109, 22.952], [9.452, 0.071, 18.858], [6.282, 0.962, 22.534], [1.354, 6.6, 18.181], [2.904, 1.318, 18.94], [9.182, 5.362, 15.154], [4.849, 3.72, 19.29], [1.078, 4.006, 19.246], [9.345, 7.488, 16.602], [5.454, 9.599, 16.806], [9.782, 2.434, 21.142], [4.537, 10.165, 22.91], [6.461, 4.785, 17.317], [4.534, 4.913, 22.898], [1.072, 8.268, 14.94], [1.135, 6.027, 13.35], [2.804, 2.775, 17.688], [6.296, 9.35, 18.574], [9.784, 4.961, 20.94], [6.281, 2.434, 21.141], [8.031, 3.548, 21.423], [2.783, 7.687, 21.146], [0.518, 0.77, 15.16], [4.994, 3.58, 15.382], [2.783, 0.964, 22.535], [7.949, 3.254, 19.304], [1.033, 7.353, 22.957], [3.778, 5.081, 16.18], [9.848, 3.236, 16.484], [7.485, 7.385, 14.946], [1.29, 4.185, 11.088], [0.392, 6.176, 11.213], [2.685, 6.678, 14.862], [3.362, 2.918, 14.507], [9.888, 2.017, 14.988], [7.522, 0.594, 18.433], [6.062, 4.854, 14.214], [1.997, 1.952, 12.208], [2.263, 4.044, 13.076], [6.791, 9.906, 14.104], [9.216, 6.957, 12.275], [6.283, 8.276, 14.066], [7.606, 7.011, 11.037], [5.69, 1.843, 14.028], [8.286, 8.752, 19.286], [9.759, 7.274, 14.323], [3.76, 1.164, 13.32]]}, "structure_after_r2SCAN": {"cell_angstrom": [10.5, 10.5, 28.0], "elements": "O Si Si O Si Si O O O O O O O O Si Si O Si O O Si O Si O O O O O O O O O Si Si Si Si O Si O O O O O O O O O Si Si Si O O Si O Si Si Si O O Si O Si O O O O O O O O Si O O O O Hf O Hf Hf O O Hf O O Hf O O O O O O O O O Hf O O O O Hf Hf O Hf Hf Hf O O Hf O Hf O O Hf Hf Hf O Hf O Hf Hf O Hf O O O O O O O O O O O O Hf O O Hf O O Hf Hf O O O O O O Lu Lu O Al O O O Lu O O Al Lu O O Lu Lu", "tags": "00111101010010011110101010000111100000111001111110000100010111100000100121211221211121122222111212121221122221222221121211111112212111122221121211111111111111111111", "positions_angstrom": [[3.792, 8.636, 7.43], [7.759, 6.128, 5.697], [9.852, 1.128, 9.221], [6.419, 7.195, 12.585], [0.216, 8.559, 8.765], [4.724, 9.848, 10.522], [2.529, 9.743, 5.5], [4.266, 4.918, 9.608], [0.84, 8.974, 7.304], [9.438, 7.556, 8.502], [9.82, 1.981, 7.832], [0.315, 0.647, 5.812], [1.123, 7.771, 9.828], [5.934, 2.507, 5.406], [5.158, 8.145, 8.171], [4.647, 9.319, 15.734], [7.786, 9.175, 10.923], [3.177, 1.14, 8.805], [5.277, 1.179, 18.878], [5.305, 6.587, 7.788], [10.813, 4.506, 15.358], [7.894, 6.068, 7.308], [5.204, 3.98, 10.605], [7.062, 10.428, 5.36], [6.035, 0.391, 9.992], [6.581, 5.103, 5.248], [7.075, 1.338, 7.558], [5.059, 8.904, 5.123], [7.426, 7.683, 5.288], [5.131, 8.439, 9.766], [4.113, 5.814, 13.07], [3.723, 10.474, 15.048], [7.564, 0.224, 10.847], [0.003, 4.905, 5.835], [1.467, 10.311, 6.585], [2.9, 5.617, 5.63], [6.392, 8.9, 7.428], [5.436, 4.038, 5.714], [4.395, 3.234, 11.745], [6.18, 5.11, 11.338], [8.326, 1.12, 9.747], [0.161, 3.307, 5.682], [8.515, 2.015, 5.509], [6.122, 2.99, 9.658], [4.712, 10.011, 12.072], [0.233, 1.914, 10.301], [2.69, 2.441, 9.585], [7.32, 1.067, 13.754], [6.069, 1.635, 8.789], [7.073, 1.446, 5.94], [10.377, 5.223, 7.434], [4.625, 1.343, 8.138], [3.629, 8.592, 5.794], [9.013, 5.46, 9.823], [6.535, 8.962, 5.789], [9.963, 1.967, 6.212], [4.356, 5.309, 8.053], [0.559, 3.528, 14.08], [9.2, 5.596, 5.114], [1.6, 2.607, 10.794], [3.376, 10.392, 9.822], [5.719, 5.718, 12.836], [10.264, 10.067, 9.242], [1.372, 5.433, 5.162], [4.016, 4.548, 5.042], [2.956, 5.472, 7.255], [5.168, 4.098, 7.329], [2.117, 0.875, 7.659], [10.719, 9.757, 17.258], [3.246, 7.139, 5.222], [9.157, 5.873, 8.287], [3.519, 8.37, 16.523], [5.001, 7.63, 22.818], [6.206, 2.553, 16.58], [1.503, 10.444, 22.773], [6.679, 2.576, 18.403], [2.879, 10.417, 17.79], [1.503, 3.824, 21.283], [5.003, 9.076, 21.296], [11.024, 1.86, 18.56], [6.755, 5.239, 20.802], [3.181, 8.31, 18.546], [5.036, 8.187, 14.627], [5.017, 8.955, 19.224], [5.002, 3.823, 21.286], [8.622, 1.682, 14.47], [1.633, 5.188, 15.977], [6.755, 10.489, 20.812], [1.502, 5.19, 22.758], [8.5, 10.443, 22.773], [8.505, 5.19, 22.758], [3.253, 5.238, 20.802], [9.601, 5.767, 18.036], [4.277, 6.447, 18.526], [10.25, 3.794, 18.406], [8.5, 2.386, 22.814], [7.058, 7.525, 17.879], [8.5, 7.63, 22.817], [7.561, 1.15, 12.128], [6.752, 6.486, 22.388], [6.147, 5.901, 18.806], [5.001, 2.384, 22.816], [1.503, 9.077, 21.299], [1.769, 10.025, 15.948], [8.182, 6.409, 16.432], [3.253, 2.709, 21.001], [10.253, 7.963, 21.007], [8.502, 9.077, 21.297], [10.251, 10.49, 20.817], [2.979, 4.99, 17.701], [6.752, 7.963, 21.006], [3.252, 10.49, 20.814], [10.252, 6.484, 22.388], [10.251, 1.242, 22.398], [3.252, 6.485, 22.388], [1.366, 8.937, 19.291], [10.457, 7.635, 18.251], [1.502, 2.386, 22.813], [9.921, 0.281, 18.708], [6.752, 1.238, 22.395], [1.815, 6.846, 17.991], [3.359, 1.504, 18.808], [9.577, 5.488, 15.08], [5.298, 3.986, 19.165], [1.527, 4.25, 19.112], [9.761, 7.694, 16.447], [5.871, 9.774, 16.66], [10.252, 2.711, 21.003], [5.006, 10.442, 22.77], [6.936, 4.992, 17.271], [5.004, 5.189, 22.759], [1.483, 8.417, 14.815], [1.419, 6.151, 13.248], [3.283, 2.977, 17.574], [6.752, 9.601, 18.412], [10.253, 5.238, 20.801], [6.751, 2.71, 21.002], [8.501, 3.825, 21.284], [3.253, 7.964, 21.006], [0.895, 0.895, 14.981], [5.282, 3.669, 15.264], [3.252, 1.24, 22.396], [8.432, 3.478, 19.181], [1.502, 7.63, 22.817], [4.184, 5.265, 16.062], [10.211, 3.316, 16.371], [7.879, 7.471, 14.791], [1.413, 4.202, 11.056], [0.6, 6.202, 11.154], [3.066, 6.819, 14.765], [3.615, 3.031, 14.439], [10.225, 2.115, 14.844], [7.991, 0.831, 18.277], [6.355, 4.891, 14.063], [2.147, 1.997, 12.182], [2.526, 4.139, 12.991], [7.098, 9.996, 14.012], [9.481, 7.092, 12.161], [6.656, 8.346, 13.937], [7.852, 7.076, 10.934], [5.959, 1.924, 13.996], [8.758, 8.988, 19.147], [10.17, 7.39, 14.196], [4.005, 1.291, 13.22]]}, "run_times": ["melt and quench of 2 cells with the learned potential PET-MAD, 64 runs (164 atoms): 2,341 to 5,345 s each on 4 vCPUs (AMD EPYC, Intel Xeon).", "r²SCAN relaxation, 128 runs (164 atoms): 129 to 1,800 s each on 16 vCPUs (AMD EPYC, Intel Xeon).", "HSE06 single point, 4 runs (164 atoms): 453 to 1,175 s each on 16 vCPUs (AMD EPYC, Intel Xeon)."]}